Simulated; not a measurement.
{"formula": "MgAg2Ga3", "space_group": "Pmc2_1", "property": "orbital make-up of the electronic states", "method": {"name": "r²SCAN, with Löwdin's projections of the states", "program": "our DFT code", "known_error": "In our tests on 61 crystals, our DFT code and VASP agreed within 0.05 eV on a centre and 1 point on a share nine times in ten, but another choice of orbitals often changes a share by 10 to 60% of itself, and typically moves a centre by 0.1 eV, or by 0.3 for an early metal's d and 0.7 for a metal's p."}, "notes": ["Our DFT code projects the states on free atoms' orbitals, made orthogonal by Löwdin's method, and our own script averages over energy, so counts and shares are approximate.", "A shell's centre is the mean energy of the middle 80% of its filled states, over all its element's atoms, and its marks are the means around their 10% and 90% points. Its count includes its share of the bonds, so a formally empty shell has one too.", "Energies are from the Fermi level, and states are counted down to −12 eV, or −17 for Ga 4s and Ga 4p. A shell may have gaps between its marks, so its centre is a mean and needn't be a level. Weight in a distant band can pull a mark far out, and the centre too.", "Densities of states are of both spins, and are converged to about 5%, except beside narrow peaks and in dips. Those at the Fermi level are averaged over about 0.1 eV, so beside a steep edge they take in its tail.", "The rest of the states lies in shells that aren't named, such as most elements' outer s, or in no orbital, as between the atoms. Most metals' empty p shells aren't projected on, so their neighbours' counts and shares take in part of that weight."], "values": {"filled_shells": {"Ag 4d": {"electrons_per_atom": 9.8, "centre_eV": -5.5, "lower_mark_eV": -6.5, "upper_mark_eV": -4.3}, "Ga 4s": {"electrons_per_atom": 1.4, "centre_eV": -6.03, "lower_mark_eV": -9.4, "upper_mark_eV": -1.2}, "Ga 4p": {"electrons_per_atom": 2.4, "centre_eV": -3.67, "lower_mark_eV": -7.9, "upper_mark_eV": -0.6}}, "states_at_the_fermi_level_per_eV_per_atom": 0.3, "mean_states_per_eV_per_atom_in_ranges_from_the_fermi_level": {"−1.5 to 0 eV": 0.3, "−0.3 to 0 eV": 0.34, "0 to 0.3 eV": 0.3, "0 to 1.5 eV": 0.31}, "shares_at_the_fermi_level_percent": {"Ga 4p": 53, "Ga 4s": 23, "Ag 4d": 6, "the rest": 18}, "states_at_the_fermi_level_per_eV_per_atom_of_its_element": {"Ag 4d": 0.058, "Ga 4s": 0.14, "Ga 4p": 0.32}}, "structure": {"cell": {"a": 4.433, "b": 9.329, "c": 5.139}, "sites": [["Mg", "2a", 0, 0.0961, 0], ["Ag", "2a", 0, 0.2329, 0.4947], ["Ag", "2b", 0.5, 0.4148, 0.6669], ["Ga", "2a", 0, 0.4274, 0.9915], ["Ga", "2b", 0.5, 0.0891, 0.6441], ["Ga", "2b", 0.5, 0.2715, 0.1738]], "relaxed_in": "r²SCAN", "starting_structure": "a calculated one from the Alexandria database"}, "ground_state": {"method": "r²SCAN", "program": "our DFT code", "energy_above_hull_meV_per_atom": 94, "magnetic_order": "none"}, "notes_on_the_results": {"notes": ["Within 1.5 eV of the Fermi level the density of states, per eV and atom and averaged over about 0.1 eV, is highest (0.38) at +1.15 eV. Within 1.5 eV of the Fermi level it is lowest (0.25) at −1.15 eV."]}, "run_times": {"this_property": ["Our DFT code, r²SCAN single point with density of states (12 atoms, 224 k-points, 1,365-point k-mesh for the density of states): 58 s on 16 vCPUs (Intel Xeon)."]}}